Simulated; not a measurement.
{"formula": "Yb2PtGe6", "space_group": "Amm2", "property": "electric field gradients and quadrupole couplings", "method": {"name": "r²SCAN", "program": "dft", "known_error": "These runs use's own PAW data, which differ from the ground state's."}, "notes": ["The gradients are for atoms at rest. Vzz is the tensor's principal value of largest size. A coupling is the size of eQVzz/h, for the isotope's tabulated quadrupole moment Q (Stone, IAEA, INDC(NDS)-0833, 2021). A site's number counts its element's sites in the structure's order.", "Spin–orbit coupling is left out, which can move the gradients at and beside Yb and Pt. In our tests it moved some heavy elements' by next to nothing, and Bi's in Bi₂Se₃ by over half.", "We haven't compared a gradient at Pt with measurement, so the known error doesn't cover it.", "The remaining notes are on the crystal's structure and ground state.", "r²SCAN binds trivalent Yb too weakly, by about 0.6 eV for each Yb atom beyond its usual error, and divalent YbCl₂ by 0.4, in our tests against measurement. It also puts Yb's filled 4f levels too high, which narrows the gap of a compound of divalent Yb or closes it."], "caution": "Some of these results are doubtful; see the notes after them.", "values": {"sites": {"Yb1": {"Vzz_1e21_V_per_m2": null}, "Yb2": {"Vzz_1e21_V_per_m2": null}, "Pt": {"Vzz_1e21_V_per_m2": -12.2, "asymmetry": 0.67, "Vzz_axis": "along c (towards a neighbouring Ge)"}, "Ge1": {"Vzz_1e21_V_per_m2": -8.97, "asymmetry": 0.95, "isotope": "73Ge", "quadrupole_coupling_size_MHz": 42.5, "highest_NQR_line_MHz": 6.53}, "Ge2": {"Vzz_1e21_V_per_m2": -8.38, "asymmetry": 0.47, "isotope": "73Ge", "quadrupole_coupling_size_MHz": 39.7, "highest_NQR_line_MHz": 6.5}, "Ge3": {"Vzz_1e21_V_per_m2": -9.69, "asymmetry": 1.0, "isotope": "73Ge", "quadrupole_coupling_size_MHz": 45.9, "highest_NQR_line_MHz": 7.0}, "Ge4": {"Vzz_1e21_V_per_m2": -8.17, "asymmetry": 0.86, "isotope": "73Ge", "quadrupole_coupling_size_MHz": 38.7, "highest_NQR_line_MHz": 6.04}, "Ge5": {"Vzz_1e21_V_per_m2": 3.64, "asymmetry": 0.02, "isotope": "73Ge", "quadrupole_coupling_size_MHz": 17.3, "highest_NQR_line_MHz": 2.88}, "Ge6": {"Vzz_1e21_V_per_m2": -8.54, "asymmetry": 0.43, "isotope": "73Ge", "quadrupole_coupling_size_MHz": 40.5, "highest_NQR_line_MHz": 6.64}}}, "structure": {"cell": {"a": 4.13, "b": 3.98, "c": 22.077}, "sites": [["Yb", "2a", 0, 0, 0], ["Yb", "2a", 0, 0, 0.3374], ["Pt", "2b", 0.5, 0, 0.5576], ["Ge", "2a", 0, 0, 0.622], ["Ge", "2a", 0, 0, 0.734], ["Ge", "2b", 0.5, 0, 0.1251], ["Ge", "2b", 0.5, 0, 0.2371], ["Ge", "2b", 0.5, 0, 0.4473], ["Ge", "2b", 0.5, 0, 0.8795]], "relaxed_in": "r²SCAN", "starting_structure": "a calculated one from the Materials Project"}, "ground_state": {"method": "r²SCAN", "program": "dft", "energy_above_hull_meV_per_atom": 112, "magnetic_order": "none"}, "notes_on_the_results": {"notes": ["In 10²¹ V/m², Vzz comes out as +9.53 (asymmetry 0.15) at Yb1 and −3.33 (asymmetry 0.85) at Yb2. That isn't given as a value, since the f shell may be partly filled, and this calculation can't be relied on for which of its orbitals are filled.", "By Löwdin's projections in the DFT code, Pt's d orbitals hold 8.97 electrons, and dxy + dx²−y² − (dxz + dyz)/2 − dz² is 0.00, with z along the axis of Vzz. These counts move charge from anions to cations, so they compare only between sites with like neighbours, and to about 0.03 electron. A positive imbalance makes Vzz more positive, but uneven p orbitals, which aren't counted, often outweigh it.", "The gradient at Pt is what is left of large parts that cancel.", "At Ge1, Ge2, Ge3, Ge4, Ge5 and Ge6, a coarser mesh of k-points may change the gradient by up to a quarter, or by 0.04 × 10²¹ V/m² where it is small.", "Where the asymmetry is near 1, Vzz's sign and axis say little.", "The remaining notes are on the crystal's structure and ground state.", "Spin–orbit coupling takes the ground state's density of states at the Fermi level from 0.62 to 1.25 per eV per atom. So large a change may come from a sharp peak, and is then unreliable."]}, "run_times": {"this_property": ["r²SCAN single point with electric field gradients (9 atoms, 2,340 k-points): 5.9 min on 4 vCPUs (Intel Xeon).", "r²SCAN single point with electric field gradients on a coarser k-mesh as a check (9 atoms, 1,404 k-points): 2.4 min on 4 vCPUs (Intel Xeon).", "r²SCAN single point (9 atoms, 560 k-points): 1.9 min on 4 vCPUs (AMD EPYC).", "Together these used 41 vCPU-minutes."]}}